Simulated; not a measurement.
{"formula": "TiS", "space_group": "I4_1md", "property": "band gap", "method": {"name": "HSE06, without phonons or spin–orbit coupling, but for the values that name the coupling", "program": "dft"}, "notes": ["HSE06's band edges were sought on its k-mesh, at points where the ground state's bands lie at or near their edges, and where its own levels pointed to a narrower gap. So a place that symmetry doesn't fix is usually taken from those bands, and is only rough.", "The change that spin–orbit coupling makes to the gap is from HSE06 made self-consistent with it.", "In our tests on 16 gaps under 4 eV, HSE06 with the coupling was 0.2 eV narrower than measured on average, and it can be 1 eV narrower in an ionic crystal.", "Coordinates of k are in the reciprocal axes of the conventional cell."], "caution": "Some of these results are doubtful; see the notes after them.", "structure": {"cell": {"a": 3.23, "c": 11.348}, "sites": [["Ti", "4a", 0, 0, 0], ["S", "4a", 0, 0, 0.416]], "relaxed_in": "r²SCAN", "starting_structure": "a calculated one from the Alexandria database"}, "values": {"band_gap_eV": 0.08, "gap_type": "indirect", "valence_top_at": "near k = (0.31, 0, 0.96)", "conduction_bottom_at": "near k = (0.24, 0.24, 0)", "least_direct_gap_eV": 0.14, "least_direct_gap_at": "near k = (0.31, 0, 1)", "band_gap_with_spin_orbit_eV": 0.0}, "ground_state": {"method": "r²SCAN", "program": "dft", "energy_above_hull_meV_per_atom": 9, "band_gap_eV": 0.0, "magnetic_order": "none"}, "notes_on_the_results": {"notes": ["With the coupling, the bands touch or nearly do, so any gap is under 0.05 eV.", "The real crystal may still have a narrow gap.", "The remaining notes are on the crystal's structure and ground state.", "The crystal lies 9 meV per atom above another structure of this formula, one from the Materials Project in space group P-6m2.", "The ground state's bands, in r²SCAN, touch or overlap only slightly, and that functional can close a real gap."], "on_the_method": {"known_error": "In our tests on 27 semiconductors to which it gave under 1 eV, HSE06 missed the measured gap by 0.2 eV on average."}}, "run_times": {"this_property": ["HSE06 single point with band energies, 4 runs (4 atoms, 243 k-points): from 12 s (bands at 6 k-points) to 18 s (bands at 11 k-points) on 16 vCPUs (AMD EPYC), summing to 63 s.", "HSE06 single point (4 atoms, 243 k-points): 12 s on 16 vCPUs (AMD EPYC).", "r²SCAN+SOC single point with band energies (4 atoms, 400 k-points, with a search for the band edges over many further k-points): 18 s on 4 vCPUs (AMD EPYC).", "HSE06+SOC single point with band energies (4 atoms, 243 k-points, bands at 5 k-points): 2.0 min on 16 vCPUs (AMD EPYC).", "Together these used 53 vCPU-minutes."]}}